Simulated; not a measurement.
{"title": "A matched pair for the selective deposition of HfO₂: HfCl₄, with no inhibitor, on Cu(111) and on chlorinated Si₃N₄", "precursor": "HfCl₄ [hafnium tetrachloride]", "series": ["Selective deposition: each precursor, with no inhibitor, on two surfaces. The first is bare Cu(111), and the second is β-Si₃N₄(0001) with 6.0 Cl and 6.0 NH per nm²", "Selective deposition: HfCl₄ [hafnium tetrachloride], with no inhibitor, on two surfaces. The first is bare Cu(111), and the second is each member in turn"], "method": "Plane-wave PAW DFT, on periodic slabs. Learned potentials quenched any glass and proposed the poses and paths, and r²SCAN+rVV10 refined the lowest, so it gives the structures, bond lengths and charges. The other functionals' energies are single points on those structures, with hybrids only where the slab has a gap. A lower pose or path may exist, and only a few sorts of first reaction were searched.", "known_errors": "Such calculations failed our test of whether they predict a measured selectivity. A kinetic rule, which we fixed beforehand, turned their energies into a call of growth on one surface, on the other, or with no selectivity. It was right for 22 of 50 published cases (44%), where always saying “no selectivity” is right for 25. Of the 25 selective cases it got 6 and had 3 backwards, and it called 9 of the other 25 selective. Where all the functionals agreed it was right for 19 of 38. On 24 further cases it got 11, as does that same guess. This tests the slabs, the energies and that rule together, and says nothing of any one energy's accuracy. The simpler comparisons of rates that are given here weren't tested themselves, and neither they nor the methods' agreement should be read as a forecast of whether or where a film grows. Each surface is one small, ideal patch, which is taken to stay as it is. A rate is that of the most reactive site that was found, however scarce, so a face with few such sites can seem as reactive as one with many. Steps, grain boundaries, dirt, later reactions, the precursor's decomposition in the gas and the growth of nuclei are left out, so a ratio of first steps' rates isn't a film's selectivity. This method's transition states missed our check against measurements: r²SCAN+rVV10 put 18 of 19, mostly of small molecules on silicon and metals, lower against the gas than experiments do, and was off by 0.38 eV on average (76% of their mean size, or 3.7 decades in a rate at 250 °C), and rev-vdW-DF2 by 0.30 eV (59%). A second check judged r²SCAN+rVV10's mean errors by pass marks that we fixed beforehand. Its measurements are mostly of small molecules, and its desorptions mostly of weakly bound ones, near 200 K. The 55 free-energy barriers to desorption from metals were 22% off, mostly too high, which passes, but is no better than guessing one value for all (rev-vdW-DF2 was 30% off, mostly too low, and misses). Without Au and Ag r²SCAN+rVV10's error is 32%, which would miss. The 31 on bare oxides and graphite were 18% off, which passes (rev-vdW-DF2 was 29% off, and misses). The 20 prefactors of desorption were 1.5 decades off, mostly too high, which only just passes, but is no better than guessing one value for all. The 16 free-energy barriers to a first reaction on metals were 26% off, mostly too low, which misses (rev-vdW-DF2 was 26% off, mostly too low, and misses). The 14 free-energy barriers to a layer's decomposition on metals were 51% off, mostly too high, which misses, and is no better than guessing one value for all (rev-vdW-DF2 was 50% off, and misses). The worst was four times too high, in a perfect layer that left its fragments no free site, and 3 more layers gave no value. The 10 chances that a precursor reacts at a collision were 4.2 decades off, too high in 8, which misses, and is no better than guessing one value for all (rev-vdW-DF2 was 4.0 decades off, too high in 8, and misses). About half of those references are our estimates from the dose that saturates a face, whereas the calculation is for its best site. The 12 chances that H₂ or CH₄ reacts at a collision with a metal were 1.6 decades off, too high in 12, which passes (rev-vdW-DF2 was 1.0 decades off, too high in 10, and passes). The 43 full layers' densities were 27% off, which misses. On metals the outcome was right for 42 of 43 molecules that react on heating, and 18 of 27 that leave whole, which misses. Another 5 of its slowest cases hadn't ended. No rate was checked for a precursor of Mo, Ru or Hf, on a native oxide, or for any precursor on a layer.", "definitions": "Energies are electronic ones, in eV, with no zero-point term. A binding energy, a top and a reaction energy count from the surface and the molecule apart, and are negative where they lie lower. A reaction's top is its highest saddle, or what stands in for one, and its products may lie higher still. Its barrier is that top above the whole molecule's bound state, as it's given. No barrier was searched between that state and the gas or a path's start, so the desorption barrier is taken as the binding's size. A reaction's values are those of the site where its path was followed, and its product may lie lower at another. A table of the fastest reaction's rates takes each method's own fastest at each temperature. A star marks what is bound to the surface, and ·H a molecule or ligand that has taken up a hydrogen.", "rates": {"about": "Rates are by transition-state theory, from each named method's energies on r²SCAN+rVV10's structures, with a value for each temperature. The spread is the range of the methods' logarithms. rev-vdW-DF2 and optB88-vdW are close kin, so their agreement shows little. Gases are ideal, with their translation, rigid rotation, symmetry number and spin. Calculated vibrations are r²SCAN+rVV10's harmonic ones, of the whole molecule and of the surface's light atoms that it engages. A small imaginary one counts as real, and any under 50 cm⁻¹ is raised to that. Estimated vibrations come from a rule of ours, which turns a gas's rigid motions into soft vibrations and is fitted to calculated ones, so their prefactors are only typical ones. On 919 calculated states, most of them outside that fit, it misses the free energy's thermal part by 12% on average (about 13-fold in a rate at 280 °C), and by far more with bulky ligands, so it's shifted to match a like calculated state where there is one. Every site is taken to cover 0.2 nm², to match the calculated one, to ignore its neighbours and to trap each molecule that strikes it while it's empty. Desorption follows from that by detailed balance. “At once” marks a constant over kT/h, about 10¹³ s⁻¹, where this theory fails and no spread is given. A reaction's rate is how fast an unreacted site is converted for good, if that were its only reaction. A product can fall back until its by-product leaves, or until a further step uses it up, which is assumed to take a second. Only the time that a site spends unreacted is counted, so a rate can exceed that step's. The rate includes the wait for a molecule, so it can't exceed the collisions, and methods that all reach that limit may still differ on the barrier. Tunnelling, other conformers and a weakly bound molecule's free gliding are left out, so the spread isn't the whole error. These are single steps on an ideal face, and not rates of growth.", "celsius": [150, 250, 350], "pressures_Pa": {"precursor": 10}}, "surfaces": {"Cu(111)": {"is": "bare Cu(111)", "work_function_eV": {"r²SCAN+rVV10": 4.93}}, "chlorinated Si₃N₄": {"is": "β-Si₃N₄(0001) with 6.0 Cl and 6.0 NH per nm²", "note": "The crystal's own narrow channels run straight through the slab, to its held back. Its lowest empty level lies at its back.", "slab's_band_edges_from_the_vacuum_eV": {"r²SCAN+rVV10": {"highest_filled": -6.46, "lowest_empty": -1.82}, "HSE06-D3(BJ)": {"highest_filled": -7.08, "lowest_empty": -2.04}}}}, "precursor_on_the_clean_surfaces": {"Cu(111)": {"cell": "0.88 nm², 64 atoms before the gas, 4×4 k-points and 510 eV", "whole_molecule": {"held_by": "4 bonds between its Hf and the face's Cu and 3 bonds between its Cl and the face's Cu", "shortest_distances_Å": {"its Hf to the face's Cu": 2.51, "its Cl to the face's Cu": 2.43}, "its_most_stretched_bond": "Hf–Cl, by 8%", "bader_charge_of_the_bound_molecule_e": -0.3, "binding_energy_eV": {"r²SCAN+rVV10": -1.24, "rev-vdW-DF2": -0.72, "optB88-vdW": -0.78, "spread": "0.52 eV (42%)"}, "vibrations": "calculated", "desorption": {"log10_prefactor_per_second_at_250_C": 16.5, "log10_rate_constant_per_second": {"r²SCAN+rVV10": [3.0, 5.6, 7.4], "rev-vdW-DF2": [9.2, 10.6, 11.6], "optB88-vdW": [8.5, 10.1, 11.1], "spread": [6.2, 5.0, 4.2]}}}, "fastest_reaction_by_r²SCAN+rVV10_at_250_C": {"equation": "HfCl₄ → HfCl₃* + Cl*", "doubts": ["Some of these results are doubtful; see the notes after them."], "sort": "scission of its Hf–Cl bond", "lengths_at_its_top_Å": {"Hf–Cl, parting": 2.95}, "bader_charge_of_the_gas's_atoms_at_its_end_e": -0.21, "barrier_eV": {"r²SCAN+rVV10": 0.13, "rev-vdW-DF2": 0.08, "optB88-vdW": 0.08, "spread": "0.05 eV (38%)"}, "top_eV": {"r²SCAN+rVV10": -1.11, "rev-vdW-DF2": -0.64, "optB88-vdW": -0.7, "spread": "0.47 eV (42%)"}, "reaction_energy_eV": {"r²SCAN+rVV10": -1.19, "rev-vdW-DF2": -0.71, "optB88-vdW": -0.77, "spread": "0.48 eV (40%)"}, "vibrations": "calculated", "log10_prefactor_per_second_at_250_C": 12.8, "notes_on_the_results": {"doubts": ["By r²SCAN+rVV10 at 250 °C its product mostly falls back, so its rate rests on the assumed further step, and would be higher if that is quicker, as when its parts move apart on the metal or one of them desorbs."]}}, "log10_rate_of_the_fastest_reaction_per_site_per_second": {"r²SCAN+rVV10": [0.0, -1.4, -3.1], "rev-vdW-DF2": [-4.6, -6.1, -7.0], "optB88-vdW": [-3.9, -5.5, -6.5], "spread": [4.6, 4.7, 3.9]}}, "chlorinated Si₃N₄": {"cell": "1.50 nm², 141 atoms before the gas, 1×1 k-points and 510 eV", "whole_molecule": {"held_by": "no bond or hydrogen bond, going by distances", "shortest_distances_Å": {"its Cl to the face's Cl": 3.65}, "bader_charge_of_the_bound_molecule_e": 0.01, "binding_energy_eV": {"r²SCAN+rVV10": -0.33, "rev-vdW-DF2": -0.29, "optB88-vdW": -0.44, "HSE06-D3(BJ)": -0.46, "ωB97M-V": -0.38, "spread": "0.17 eV (52%)"}, "vibrations": "calculated", "desorption": {"log10_rate_constant_per_second": {"r²SCAN+rVV10": ["at once", "at once", "at once"], "rev-vdW-DF2": ["at once", "at once", "at once"], "optB88-vdW": [12.2, 13.0, "at once"], "HSE06-D3(BJ)": [11.9, 12.7, "at once"], "ωB97M-V": [12.9, "at once", "at once"]}}}, "fastest_reaction_by_r²SCAN+rVV10_at_250_C": {"equation": "HfCl₄ → HfCl₄, which only trades Cl with the face, and is left with no bond to it", "doubts": ["Some of these results are doubtful; see the notes after them."], "sort": "a reaction in which the face's Si–Cl bond parts", "lengths_at_its_top_Å": {"Si–Cl, parting": 2.88, "Cl–Si, forming": 3.17}, "bader_charge_of_the_gas's_atoms_at_its_end_e": -0.19, "barrier_eV": {"r²SCAN+rVV10": 1.67, "rev-vdW-DF2": 1.59, "optB88-vdW": 1.58, "HSE06-D3(BJ)": 1.71, "ωB97M-V": 1.7, "spread": "0.13 eV (8%)"}, "top_eV": {"r²SCAN+rVV10": 1.33, "rev-vdW-DF2": 1.3, "optB88-vdW": 1.14, "HSE06-D3(BJ)": 1.25, "ωB97M-V": 1.31, "spread": "0.19 eV (14%)"}, "reaction_energy_eV": {"r²SCAN+rVV10": -0.32, "rev-vdW-DF2": -0.28, "optB88-vdW": -0.42, "HSE06-D3(BJ)": -0.45, "ωB97M-V": -0.37, "spread": "0.17 eV (53%)"}, "vibrations": "calculated", "log10_prefactor_per_second_at_250_C": 11.8, "notes_on_the_results": {"doubts": ["Its product is a neutral HfCl₄ with no bond to the face, which could desorb. That wasn't calculated, so its rate isn't that of anything's staying, and leaves out any escape before that product falls back."]}}, "log10_rate_of_the_fastest_reaction_per_site_per_second": {"r²SCAN+rVV10": [-17.1, -14.0, -11.8], "rev-vdW-DF2": [-16.8, -13.7, -11.6], "optB88-vdW": [-14.9, -12.1, -10.3], "HSE06-D3(BJ)": [-16.1, -13.1, -11.1], "ωB97M-V": [-16.9, -13.8, -11.6], "spread": [2.2, 1.9, 1.5]}, "other_reactions": [{"equation": "N–H* + HfCl₄ → N–HfCl₃* + HCl", "doubts": ["Some of these results are doubtful; see the notes after them."], "r²SCAN+rVV10": {"top_eV": 3.32, "reaction_energy_with_the_by_product_in_the_gas_eV": 1.91}, "notes_on_the_results": {"doubts": ["Another proposed path, which might be lower, came to nothing in DFT."]}}]}}, "comparison": {"about": "These are calculated steps on ideal slabs, and no forecast of whether or where a film grows, even where the methods agree. A rule that we built on such steps called 22 of 50 published cases of selective deposition rightly (44%), where always saying “no selectivity” gets 25. What follows comes from the same states as the rates above. The precursor's uptake is how often an empty site gains it for at least a second. Where the bound molecule stays that long, every collision is assumed to count, less any that a calculated saddle before that state turns back. Otherwise it's the collisions times the chance of its likeliest reaction that leaves its central atom there. It has a range where a product can fall back or carry that atom off, or where the whole molecule, if it ignored its neighbours, would fill most sites but leaves within a second, as the further step that uses that state up takes a second or no time. Where r²SCAN+rVV10 has a by-product leave within that second, its calculated exit is the further step, and gives no range.", "log10_of_the_precursor's_uptake_on_Cu(111)_over_that_on_chlorinated Si₃N₄": {"r²SCAN+rVV10": ["41.4 to 44.4", "31.2 to 36.7", "24.3 to 31.5"], "rev-vdW-DF2": ["35.4 to 44.2", "26.4 to 36.6", "20.3 to 31.3"], "optB88-vdW": ["34.7 to 42.8", "25.8 to 35.4", "19.8 to 30.4"], "spread": [6.7, 5.4, 4.5]}, "at_250_C": "By r²SCAN+rVV10, on Cu(111) the precursor is taken up by reacting (HfCl₄ → HfCl₃* + Cl*), at about 10^-1 s⁻¹, or at about 10^4 s⁻¹ if that product, which can fall back, is used up at once. On chlorinated Si₃N₄ the precursor is taken up by reacting (N–H* + HfCl₄ → N–HfCl₃* + HCl), at under 10^-10 s⁻¹. On chlorinated Si₃N₄ that reaction may have an easier way than the one that is given, so the rate may be too low. Its calculated uptake is at least tenfold faster on Cu(111) by all 3 methods."}}